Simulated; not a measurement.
{"formula": "Sr2Pt3AuGa4", "space_group": "P-4m2", "property": "surface energy and work function", "of": {"face": "(1 1 2)", "termination": "PtGa, with Sr2PtAuGa2 at 0.67 Å beneath it as cut"}, "method": {"name": "r²SCAN on a slab", "program": "dft", "known_error": "In our r²SCAN tests, work functions were 0.2 eV too low on average and up to 0.7 (37 faces of 16 crystals), and five elements' mean surface energies within 21% of measurement; compounds' are untested."}, "notes": ["The surface stress is rough: in our test on one face of a metal, it went from 0.8 to 1.9 N/m with the mesh and the thickness.", "The cut breaks 10.6 Sr–Ga (3.38 to 3.40 Å), 8.0 Pt–Ga (2.57 to 2.58 Å), 8.0 Sr–Pt (3.37 to 3.41 Å), 2.7 Au–Ga (2.58 Å), 2.7 Pt–Au (3.17 Å) and 2.7 Sr–Au (3.37 Å) bonds per nm², for the two new faces together.", "The slab is bare and stoichiometric. A learned potential (PET-OMat) chose its cut and starting positions, from which r²SCAN relaxed it. A reconstruction may have been missed, and no other thickness was tried.", "The values leave out spin–orbit coupling."], "values": {"surface_energy_J_per_m2": 0.89, "work_function_eV": 3.63, "tensile_surface_stress_averaged_over_directions_N_per_m": 0.6, "outer_atoms_move_out_from_slab_middle_A": {"Ga": -0.15, "Pt": -0.49}}, "structure": {"cell": {"a": 4.476, "c": 10.086}, "sites": [["Sr", "2g", 0, 0.5, 0.2494], ["Pt", "1a", 0, 0, 0], ["Pt", "2g", 0, 0.5, 0.6243], ["Au", "1b", 0.5, 0.5, 0], ["Ga", "1c", 0.5, 0.5, 0.5], ["Ga", "1d", 0, 0, 0.5], ["Ga", "2g", 0, 0.5, 0.8729]], "relaxed_in": "r²SCAN", "starting_structure": "a calculated one from the Alexandria database", "slab": {"atoms": 40, "thickness_A": 10.7, "surface_cell": {"a": 6.33, "b": 11.91, "gamma": 90.0}}}, "ground_state": {"method": "r²SCAN", "program": "dft", "energy_above_hull_meV_per_atom": 8, "magnetic_order": "none"}, "run_times": {"this_property": ["The learned potential PET-OMat, first guess at the structure, which DFT may not use (10 atoms): 8 s on 4 vCPUs (AMD EPYC).", "The learned potential PET-OMat, screening and relaxations of candidate slabs, 3 runs (at most 112 atoms): from 24 s (1 face) to 3.8 min (13 faces) on 16 vCPUs, summing to 5.2 min.", "r²SCAN relaxation in a fixed cell, 4 runs (cell with vacuum): from 43 s (20 atoms, 81 k-points, 4 steps) to 3.3 min (40 atoms, 24 k-points, 5 steps) on 16 vCPUs (Intel Xeon), summing to 6.5 min.", "r²SCAN single point, 8 runs: from 19 s (10 atoms, 1,183 k-points) to 99 s (40 atoms, 45 k-points, cell with vacuum) on 16 vCPUs (Intel Xeon), summing to 8.1 min.", "Together these used 5.3 vCPU-hours.", "These runs were for 4 cuts of its faces together."]}}